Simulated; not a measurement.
{"formula": "Ni3Sn4", "space_group": "C2/m", "property": "electron–phonon coupling and superconductivity", "method": {"name": "Harmonic phonons and their coupling to the electrons by linear response in r²SCAN, without spin–orbit coupling, and then the isotropic Eliashberg equations, with an assumed μ* of 0.13, the conventional value (arXiv:cond-mat/9604124), which we take at the phonons' root mean square energy", "program": "dft", "known_error": "In our tests on 39 superconductors it gave 0.3 to 5.5 times the measured transition temperature, and typically 1.3 times, on 20 its λ was typically 1.5 times the value inferred from experiment, and a few metals that hardly superconduct, or don't, got transitions of up to 12 K."}, "notes": ["The mesh of phonons stands for a supercell 12 Å wide. The electrons' smearing of 0.4 eV, with which the phonons were calculated, can hide a weak charge-density wave.", "A transition temperature of zero means that none was found down to 0.1 K.", "The remaining notes are on the crystal's structure and ground state.", "r²SCAN puts grey tin, the reference for Sn, about 0.1 eV per atom too far below white tin, the metal (against the real difference in Mehl et al., arXiv:2010.07168). So a metal's formation energy can be about 0.1 eV too high for each Sn atom, as our fit to measured intermetallics also finds, with a wide scatter. That changes its energy above the hull only where elemental Sn is a competing phase."], "caution": "Some of these results are doubtful; see the notes after them.", "structure": {"cell": {"a": 12.181, "b": 4.06, "c": 5.2, "beta": 105.09}, "sites": [["Ni", "2a", 0, 0, 0], ["Ni", "4i", 0.2154, 0, 0.3362], ["Sn", "4i", 0.1722, 0, 0.8126], ["Sn", "4i", 0.4274, 0, 0.6864]], "relaxed_in": "r²SCAN", "starting_structure": "a measured one from the Crystallography Open Database"}, "values": {"electron_phonon_coupling_lambda": 0.26, "lambda_by_the_element_that_moves": {"Ni": 0.09, "Sn": 0.17}, "three_lowest_branches_share_of_lambda_percent": 21, "most_strongly_coupled_share_of_the_zone_that_gives_half_of_lambda_percent": 46, "superconducting_temperature_K": 0.0, "superconducting_temperature_at_other_mu_star_K": {"0.10": 0, "0.16": 0}, "superconducting_temperature_anisotropic_K": 0.0, "sommerfeld_coefficient_with_phonon_enhancement_mJ_per_K2_per_mol_of_formula_units": 7.9, "states_of_both_spins_at_fermi_level_per_eV_per_atom": 0.38, "plasma_energy_eV": 4.9, "root_mean_square_fermi_speed_1e6_m_per_s": 0.66, "coupling_weighted_logarithmic_mean_phonon_energy_meV": 14, "coupling_weighted_root_mean_square_phonon_energy_meV": 16, "lambda_times_mean_square_phonon_energy_meV2": 71, "phonon_energy_below_which_half_of_lambda_lies_meV": 15, "highest_phonon_energy_meV": 30}, "measured": ["The measured resistivity is 28.5 μΩ cm, at room temperature (quoted by Siewert et al., NIST's database for solder properties, 2002).", "A measured resistivity includes scattering by defects, and in a magnet by spins."], "ground_state": {"method": "r²SCAN", "program": "dft", "energy_above_hull_meV_per_atom": 7, "magnetic_order": "none"}, "notes_on_the_results": {"notes": ["With an eighth of the points on the mesh for the Fermi surface, λ comes out 2% higher. The full mesh's density of states is within 3% of the converged one. The phonons' own mesh wasn't refined. The phonons were calculated directly at none of the wavevectors that would double the primitive cell, so an instability there could be missed."]}, "run_times": {"this_property": ["r²SCAN single point (7 atoms, 80 k-points): 7 s on 4 vCPUs (AMD EPYC).", "r²SCAN single point (7 atoms, 768 k-points): 9 s on 16 vCPUs (AMD EPYC).", "r²SCAN relaxation (7 atoms, 315 k-points, 2 steps): 8 s on 16 vCPUs (AMD EPYC).", "r²SCAN DFPT electron–phonon coupling with its ground state, Boltzmann resistivity and Eliashberg equations (7 atoms, 405 k-points, 15-point q-mesh, 7,680-point fine k- and q-mesh): 2.1 h on 60 vCPUs (Intel Xeon).", "Together these used 126 vCPU-hours."]}}